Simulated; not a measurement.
{"film": "amorphous In–Ga–Zn oxide (In:Ga:Zn = 2:1:1)", "defect": "an oxygen vacancy", "method": "Plane-wave PAW DFT in VASP 6.6.1, with the potentials In_d, Ga_d_GW, Zn, O and H, at 450 eV, in a periodic amorphous cell of about 72 metal atoms, made self-consistent at the one k-point (¼, ¼, ¼). Each run begins with a rough one in PBEsol, which in a charged cell gives a BRMIX warning, as it starts from neutral atoms. Every run is a single point at a structure that r²SCAN relaxed in our DFT code, in a cell that a learned potential had quenched. A defect's structure is a minimum from a search about one site. It needn't be the lowest there, nor its charge the stable one. The cell has one defect for about 100 O, and a uniform background cancels any charge. Its O are matched to the perfect film's by the least movement, which also names any vacant site, and a distance from the defect is from the nearest of that site and its H. r²SCAN and LAK are meta-GGAs, and HSE06 is a screened hybrid. A hyperfine coupling, as ESR or ENDOR sees it, is between the cell's one unpaired electron and a nucleus, with the atoms at rest, scalar relativity and no spin–orbit coupling. It has an isotropic (Fermi contact) part and a dipolar one, and its principal values include both. The core's polarisation is included for O, and left out for the metals. The nuclear g-factors are 5.586 for ¹H, −0.758 for ¹⁷O, 1.231 for ¹¹⁵In, 1.344 for ⁶⁹Ga and 0.350 for ⁶⁷Zn, from PySCF's table. An atom's spin is that within its own sphere, so the atoms' spins add up to less than one, and H's small sphere holds only about 37% of a neutral H atom's. The spread is the share of the atoms over which the spin lies, by the participation ratio of their spins' sizes. The pattern's standard deviation is that in field of all the ESR lines together, resolved splittings included, from the couplings of all the cell's In, Ga and H, taken as those isotopes, over all directions, at a g of 2 and in a much greater field. It isn't one line's width, and where one nucleus gives most of it, ESR may see separate lines. In, Ga and Zn count as bonded to O within 2.65, 2.35 and 2.5 Å, and to H within 2.45, 2.2 and 2.25, and H to O within 1.3.", "film's_making": "The film is modelled by 8 cubic, periodic and stoichiometric cells of 171 atoms, with no surface and no hydrogen of their own. A learned potential cooled each from a melt, at 10 K/ps from 1,900 to 700 K, at no pressure. r²SCAN relaxed the cells to zero pressure, though a cube keeps a shear stress of about 1 GPa, and aged them: it put a vacancy (neutral, and +2) or a proton at each O, or a hydride beside each metal atom, relaxed, undid that and relaxed again, and kept any form that was over 0.04 eV lower with no O–O or metal–metal bond. A wider search can still find lower ones. A sputtered or ALD film isn't made so, and its structure may differ.", "known_errors": "Such a form is almost never the stable one, and many sites have none. Of about 2,100, 99% lay over the mean of the two neighbouring charges in HSE06, and a neutral H atom by 1.7 to 3.2 eV. In eight small radicals in r²SCAN, each element's largest principal values were on average within 3% of those of PySCF with all electrons. In another, whose spin lies in a p orbital of O, r²SCAN's isotropic part there was 50% too large, and HSE06's 4%. At a Zn with spin in its d shell, the core's term that is left out can exceed the isotropic coupling. In six defects' cells in r²SCAN, four k-points moved the largest isotropic coupling by at most 3%, though in three the gap closed, so a larger cell, which wasn't tried, might not hold the electron so. LAK's and HSE06's values are at r²SCAN's structure, and would differ at their own. No second code has repeated a film.", "lab_check": "Against the largest principal values at ten nuclei, of interstitial Zn in ZnSe, H in CaF₂, muonium in MgO and the radicals ZnH, GaO and InO, HSE06's median miss was 5%, with eight within 30%, which passes our bars of 15% and three quarters. r²SCAN's was 5%, and LAK's 6%. But the only Ga and In among them, in GaO and InO, were 46 and 68% too small in HSE06, 30 and 44% in r²SCAN, and 10 and 12% in LAK. We found no measured coupling of a vacancy, or in a film.", "series": "Hyperfine couplings: oxygen vacancies in amorphous In–Ga–Zn oxide (In:Ga:Zn = 2:1:1)", "cell": {"name": "cell 5, site 92", "atoms_with_no_defect": "In36 Ga18 Zn18 O99", "side_Å": 13.19, "film's_density_g/cm³": 6.1}, "charge": "+1", "metals_about_the_vacant_site_in_the_perfect_film": "In3Ga", "atoms_within_4_Å_of_the_defect_or_described_below,_by_their_numbers_in_this_cell,_xyz_in_Å": "the vacant site: 0.00 0.00 0.00; In 8: -0.22 -1.41 -1.26; Ga 41: -2.06 0.71 -0.11; O 81: 1.07 -0.12 -2.49; In 31: 1.77 1.48 -1.43; O 118: -1.51 2.24 0.62; O 123: 1.67 -2.24 0.19; O 109: 1.72 -0.08 2.41; O 120: -1.47 -2.58 -0.11; O 89: 1.41 2.75 0.04; O 72: -2.99 -0.28 1.07; In 12: 1.26 -2.13 2.26; O 168: 3.33 0.31 -0.77; O 99: -0.60 -1.21 3.16; O 82: -2.84 0.89 -1.78; In 30: 0.18 3.20 1.61; Ga 43: 3.30 -1.43 -0.30; O 110: -1.40 -1.28 -3.14; O 143: 0.92 -2.85 -2.38; In 9: 0.27 0.64 3.81; In 16: -1.46 -4.57 -0.58; In 3: 2.43 -1.66 -3.38", "electrons": "one more than O²⁻, OH⁻, H⁻ and H₂ need", "spin's_spread": {"r²SCAN": 0.057, "LAK": 0.055, "HSE06": 0.049}, "atom_with_the_most_spin_in_its_sphere": {"r²SCAN": "In 8", "LAK": "In 8", "HSE06": "In 8"}, "nuclei,_which_are_any_H_and_the_atoms_with_the_most_spin_or_contact_density": [{"nucleus": "¹¹⁵In of atom 8", "neighbours": "O at 2.06, 2.15, 2.20, 2.22 and 2.52 Å; nearest metal Ga at 3.04 Å", "from_the_defect_Å": 1.91, "in_the_perfect_film": "O at 2.07, 2.12, 2.12, 2.15 and 2.19 Å; nearest metal In at 3.09 Å", "moved_from_there_Å": 0.36, "spin_in_s,_p_and_d": {"r²SCAN": "0.065 0.055 0.015", "LAK": "0.068 0.061 0.013", "HSE06": "0.077 0.057 0.016"}, "isotropic_coupling_MHz": {"r²SCAN": 1977, "LAK": 1912, "HSE06": 2128}, "principal_values_MHz": {"r²SCAN": [1911, 1918, 2103], "LAK": [1842, 1847, 2047], "HSE06": [2057, 2062, 2265]}}, {"nucleus": "⁶⁹Ga of atom 41", "neighbours": "O at 1.78, 1.80 and 1.85 Å; nearest metal In at 3.04 Å", "from_the_defect_Å": 2.18, "in_the_perfect_film": "O at 1.79, 1.81, 1.84 and 1.90 Å; nearest metal In at 3.11 Å", "moved_from_there_Å": 0.47, "spin_in_s,_p_and_d": {"r²SCAN": "0.029 0.054 0.015", "LAK": "0.029 0.054 0.015", "HSE06": "0.031 0.058 0.016"}, "isotropic_coupling_MHz": {"r²SCAN": 546, "LAK": 549, "HSE06": 553}, "principal_values_MHz": {"r²SCAN": [504, 505, 630], "LAK": [502, 503, 642], "HSE06": [510, 510, 640]}}, {"nucleus": "¹⁷O of atom 120", "neighbours_(and_how_many_O_each_metal_has)": "In at 2.05 Å (5 O), In at 2.06 Å (5 O), In at 2.17 Å (6 O)", "from_the_defect_Å": 2.97, "in_the_perfect_film": "In at 2.10 Å (5 O), In at 2.12 Å (5 O), In at 2.25 Å (6 O), In at 2.41 Å (6 O)", "moved_from_there_Å": 0.22, "spin_in_s,_p_and_d": {"r²SCAN": "0.007 0.058 0.000", "LAK": "0.007 0.060 0.000", "HSE06": "0.008 0.059 0.000"}, "isotropic_coupling_MHz": {"r²SCAN": -61.9, "LAK": -63.1, "HSE06": -64.5}, "principal_values_MHz": {"r²SCAN": [-50.5, -50.9, -84.2], "LAK": [-52.3, -52.6, -84.3], "HSE06": [-52.6, -53.0, -87.7]}}, {"nucleus": "¹⁷O of atom 81", "neighbours_(and_how_many_O_each_metal_has)": "In at 2.04 Å (4 O), In at 2.15 Å (6 O), In at 2.20 Å (5 O), In at 2.24 Å (6 O)", "from_the_defect_Å": 2.71, "in_the_perfect_film": "In at 2.09 Å (6 O), In at 2.09 Å (5 O), In at 2.19 Å (5 O), In at 2.23 Å (6 O)", "moved_from_there_Å": 0.16, "spin_in_s,_p_and_d": {"r²SCAN": "0.007 0.048 0.000", "LAK": "0.007 0.053 0.000", "HSE06": "0.007 0.048 0.000"}, "isotropic_coupling_MHz": {"r²SCAN": -60.6, "LAK": -60.3, "HSE06": -63.7}, "principal_values_MHz": {"r²SCAN": [-51.0, -51.3, -79.4], "LAK": [-50.7, -51.0, -79.1], "HSE06": [-53.6, -54.0, -83.5]}}, {"nucleus": "¹¹⁵In of atom 16", "neighbours": "O at 2.05, 2.05, 2.10, 2.17 and 2.35 Å; nearest metal In at 3.29 Å", "from_the_defect_Å": 4.83, "in_the_perfect_film": "O at 2.06, 2.09, 2.10, 2.15 and 2.29 Å; nearest metal In at 3.30 Å", "moved_from_there_Å": 0.08, "spin_in_s,_p_and_d": {"r²SCAN": "0.005 0.004 0.001", "LAK": "0.005 0.004 0.001", "HSE06": "0.005 0.004 0.001"}, "isotropic_coupling_MHz": {"r²SCAN": 146, "LAK": 127, "HSE06": 136}, "principal_values_MHz": {"r²SCAN": [141, 142, 155], "LAK": [123, 123, 137], "HSE06": [132, 132, 146]}}, {"nucleus": "¹¹⁵In of atom 3", "neighbours": "O at 2.11, 2.14, 2.17, 2.23, 2.24 and 2.33 Å; nearest metal Ga at 3.21 Å", "from_the_defect_Å": 4.48, "in_the_perfect_film": "O at 2.09, 2.14, 2.17, 2.23, 2.26 and 2.33 Å; nearest metal In at 3.23 Å", "moved_from_there_Å": 0.05, "spin_in_s,_p_and_d": {"r²SCAN": "0.001 0.001 0.001", "LAK": "0.001 0.001 0.001", "HSE06": "0.001 0.001 0.001"}, "isotropic_coupling_MHz": {"r²SCAN": 42.7, "LAK": 31.7, "HSE06": 38.1}, "principal_values_MHz": {"r²SCAN": [41.0, 41.6, 45.5], "LAK": [30.0, 30.5, 34.6], "HSE06": [36.5, 36.8, 40.9]}}], "ESR_pattern's_standard_deviation_mT": {"whole": {"r²SCAN": 205.0, "LAK": 198.2, "HSE06": 220.3}, "without_the_nucleus_that_adds_most": {"r²SCAN": 28.1, "LAK": 26.4, "HSE06": 27.4}}, "run_times": ["r²SCAN single point with spin, and hyperfine couplings, in VASP (170 atoms): 1,502 s on 16 vCPUs (Intel Xeon).", "LAK single point with spin, and hyperfine couplings, in VASP (170 atoms): 2,738 s on 16 vCPUs (AMD EPYC).", "HSE06 single point with spin, and hyperfine couplings, in VASP (170 atoms): 3,701 s on 32 vCPUs (AMD EPYC)."]}